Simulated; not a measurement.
{"formula": "Co(NH3)2Cl2", "space_group": "C2/m", "property": "band gap and magnetic moments under pressure", "method": {"name": "r²SCAN+U+rVV10 (U = 2.3 eV on Co), from cells of slightly less and more volume with the shape and atoms relaxed, at 0 K", "program": "dft", "known_error": "In our tests of r²SCAN on nine mostly stiff crystals without moments, the gap's dE/d ln V was on average 1.0 eV from the measured one and its dE/dP 7 meV per GPa, though a soft crystal's error per GPa can be many times that, and those tests say nothing of a magnet's slopes."}, "notes": ["Its molecules, chains or layers are only weakly bound to one another, so the modulus, and any slope per GPa, is rough.", "The remaining notes are on the crystal's structure and ground state.", "In our tests on oxides, the gap in r²SCAN with a U missed measured ones by 0.5 eV on average, and was about as often too wide as too narrow.", "r²SCAN+U+rVV10 can choose the wrong magnetic order, or give one to a crystal that really has none.", "With a U, an order of the d orbitals can distort a crystal far more than it really does."], "caution": "The crystal's structure or ground state is in some doubt; see the notes after the results.", "structure": {"cell": {"a": 11.181, "b": 7.393, "c": 7.931, "beta": 134.55}, "sites": [["Co", "4i", 0.2461, 0, 0.495], ["N", "4i", 0.2326, 0, 0.22], ["N", "4i", 0.2352, 0, 0.747], ["H", "4i", 0.3471, 0, 0.276], ["H", "4i", 0.3502, 0, 0.9168], ["H", "8j", 0.1691, 0.1094, 0.1118], ["H", "8j", 0.1721, 0.1094, 0.7304], ["Cl", "8j", 0.0342, 0.259, 0.2827]], "relaxed_in": "r²SCAN+U+rVV10 (U = 2.3 eV on Co)", "starting_structure": "a measured one, of the deuterated compound, from the Crystallography Open Database"}, "values": {"gap_slope_with_pressure_meV_per_GPa": -49.8, "gap_slope_with_log_volume_eV": 1.33, "least_direct_gap_slope_with_log_volume_eV": 1.4, "log_moment_slope_with_log_volume": 0.02, "hydrostatic_bulk_modulus_GPa": 26.8}, "ground_state": {"method": "r²SCAN+U+rVV10", "program": "dft", "energy_above_hull_meV_per_atom": 0, "band_gap_eV": 3.3, "magnetic_order": "antiferromagnetic"}, "notes_on_the_results": {"notes": ["With 2% less and more volume (steps of 0.02 in ln V), and the shape and atoms relaxed, in the same magnetic order, the pressure changes by +0.57 and −0.50 GPa, which is a bulk modulus of 26.8 GPa. Each 1% of volume changes a by 0.39%, b by 0.21% and c by 0.43%, and the angles too.", "The r²SCAN+U+rVV10 gap changes by −28 meV when squeezed and by +26 meV when stretched, so dE/d ln V is 1.33 eV and dE/dP is −49.8 meV per GPa.", "The least direct gap changes by −29 meV when squeezed and by +27 meV when stretched, so its dE/d ln V is 1.40 eV and its dE/dP is −52.2 meV per GPa.", "The integral of the spin density's size, which is 0.27 μB per atom, changes by −0.04% when squeezed and by +0.03% when stretched, so d ln m/d ln V is 0.02.", "The remaining notes are on the crystal's structure and ground state.", "The crystal's structure is within 0.1 Å of space group Imma.", "The crystal's relaxation began in space group Imma with 22 atoms in the primitive cell, and didn't keep that symmetry.", "The lowest calculated mixture of competing phases rests on the fitted energy of Co, with which that metal's compounds are usually off by 0.1 eV for each of its atoms, and seldom by over 0.3. Alloys and other metal-rich compounds of Co are left out in r²SCAN+U+rVV10, and one of them might lower the mixture."]}, "run_times": {"this_property": ["r²SCAN+U+rVV10 relaxation in a fixed cell, 9 runs (44 atoms, 90 k-points, spin-polarised): from 29 s (1 step) to 66 s (5 steps) on 16 vCPUs (AMD EPYC), summing to 6.7 min.", "r²SCAN+U+rVV10 single point with band energies, 3 runs (44 atoms, 90 k-points, spin-polarised): from 31 s (bands at 38 k-points) to 34 s (bands at 49 k-points) on 16 vCPUs (AMD EPYC), summing to 99 s.", "Together these used 2.2 vCPU-hours."]}}